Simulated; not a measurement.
{"formula": "YTiZn4", "space_group": "F-43m", "property": "Bader charges", "method": {"name": "r²SCAN, with Bader's analysis of the density", "program": "our DFT code", "known_error": "In our tests on over 100 crystals, our DFT code's and VASP's mean charges of an element differed by 0.01 e in the median, and by about 0.3 e at most, in perchlorates, where our DFT code's match a calculation with all the electrons."}, "notes": ["A Bader charge is not an oxidation state: in a salt it's usually smaller, and in an alloy it also counts how the atoms share the space.", "Our own script averages the atoms' charges, and gives any maximum of the density on a bond between two like atoms of a non-metal or metalloid to those atoms.", "Electrons between the atoms, as in an electride, count as an atom's unless the density has a maximum there.", "The remaining notes are on the crystal's structure and ground state.", "r²SCAN can give a metal moments that are too large, or that the real one lacks, and can choose the wrong order."], "caution": "The crystal's structure or ground state is in some doubt; see the notes after the results.", "structure": {"cell": {"a": 7.412}, "sites": [["Y", "4a", 0, 0, 0], ["Ti", "4c", 0.25, 0.25, 0.25], ["Zn", "16e", 0.6242, 0.6242, 0.6242]], "relaxed_in": "r²SCAN", "starting_structure": "a calculated one from the Alexandria database"}, "values": {"mean_charges_e": {"Y": 1.46, "Ti": 0.88, "Zn": -0.59}, "mean_basin_volumes_Å3": {"Y": 15.8, "Ti": 15.1, "Zn": 17.7}}, "ground_state": {"method": "r²SCAN", "program": "our DFT code", "energy_above_hull_meV_per_atom": 69, "magnetic_order": "ferromagnetic", "kind_of_order_is_decided_in_this_method": false}, "notes_on_the_results": {"notes": ["The remaining notes are on the crystal's structure and ground state.", "The magnetic order is undecided, since the lowest states are too close to rank with confidence."]}, "run_times": {"this_property": ["Our DFT code, r²SCAN single point with Bader charges (6 atoms, 1,024 k-points, spin-polarised): 19 s on 4 vCPUs (AMD EPYC)."]}}